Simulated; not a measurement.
{"formula": "Ba6Mo3O14", "space_group": "P3", "property": "a calculation that gave no result", "of": {"calculation": "a slab", "settings": {"faces": 3, "most_electrons": 3000, "hybrid_electrons": 1650, "states": true, "thickness": 12, "hybrid": true}, "face": "(1 0 -1 1)", "cut": "2 of 2"}, "method": {"name": "a slab, for the crystal as relaxed in r²SCAN+U (U = 2.7 eV on Mo)", "program": "dft"}, "notes": ["The remaining notes are on the crystal's structure and ground state.", "The gap in r²SCAN+U may be too narrow, but a U on Mo or W can also open a gap in a crystal that is really a metal.", "r²SCAN+U can choose the wrong magnetic order, or give one to a crystal that really has none."], "caution": "Some of these results are doubtful; see the notes after them.", "structure": {"cell": {"a": 9.783, "c": 5.071}, "sites": [["Ba", "3d", 0.0044, 0.4312, 0], ["Ba", "3d", 0.3286, 0.2317, 0.5405], ["Mo", "1a", 0, 0, 0.0934], ["Mo", "1b", "1/3", "2/3", 0.5609], ["Mo", "1c", "2/3", "1/3", 0.2677], ["O", "1a", 0, 0, 0.7437], ["O", "1b", "1/3", "2/3", 0.212], ["O", "3d", 0.0597, 0.1917, 0.213], ["O", "3d", 0.2009, 0.7247, 0.685], ["O", "3d", 0.4618, 0.2741, 0.0516], ["O", "3d", 0.523, 0.1281, 0.4831]], "relaxed_in": "r²SCAN+U (U = 2.7 eV on Mo)", "starting_structure": "a calculated one from the Alexandria database"}, "ground_state": {"method": "r²SCAN+U", "program": "dft", "energy_above_hull_meV_per_atom": 94, "magnetic_order": "antiferromagnetic", "kind_of_order_is_decided_in_this_method": false}, "notes_on_the_results": {"notes": ["Those differ slightly, which adds to the error of any difference between the runs, and can by itself fail a check.", "The slab of (1 0 -1 1) gave no values. A run needed more time or memory than it was given.", "The remaining notes are on the crystal's structure and ground state.", "Started from a learned potential's guess instead, DFT relaxes the crystal into another form, with space group P1 and 18.38 Å³ per atom, which is 5 meV per atom lower."]}, "run_times": {"this_calculation": ["The learned potential PET-OMat, first guess at the structure, which DFT may not use (46 atoms): 17 s on 4 vCPUs (AMD EPYC).", "The learned potential PET-OMat, screening and relaxations of candidate slabs, 6 runs: from 14 s (at most 96 atoms) to 15 min (at most 200 atoms, 8 faces) on 16 vCPUs (AMD EPYC), summing to 39 min.", "r²SCAN+U single point, 3 runs (spin-polarised, cell with vacuum): from 47 min (138 atoms, 9 k-points) to 3.0 h (230 atoms, 6 k-points) on 32 vCPUs, summing to 5.3 h.", "r²SCAN+U single point, 10 runs (spin-polarised): from 22 s (46 atoms, 18 k-points) to 5.2 min (138 atoms, 6 k-points, cell with vacuum) on 16 vCPUs (AMD EPYC), summing to 23 min.", "r²SCAN+U single point, 2 runs (spin-polarised, cell with vacuum): 18 min (230 atoms, 6 k-points) and 60 min (138 atoms, 36 k-points) on 32 vCPUs (AMD EPYC).", "r²SCAN+U relaxation in a fixed cell, 5 runs (spin-polarised): from 2.4 min (46 atoms, 20 k-points, 9 steps) to 8.9 min (138 atoms, 4 k-points, cell with vacuum, 7 steps) on 16 vCPUs (AMD EPYC), summing to 24 min.", "r²SCAN+U relaxation in a fixed cell, 2 runs (spin-polarised, cell with vacuum): 17 min (138 atoms, 2 k-points, 15 steps) and 21 min (230 atoms, 6 k-points, 10 steps) on 32 vCPUs (AMD EPYC).", "r²SCAN+U single point with band energies, 2 runs (spin-polarised): 14 s (46 atoms, 12 k-points, bands at 1 k-point) and 11 min (138 atoms, 6 k-points, bands at 14 k-points, cell with vacuum) on 16 vCPUs (AMD EPYC).", "r²SCAN+U single point with band energies (230 atoms, 6 k-points, bands at 14 k-points, spin-polarised, cell with vacuum): 31 min on 32 vCPUs (AMD EPYC).", "r²SCAN+U single point, unfinished (230 atoms, 18 k-points, spin-polarised, cell with vacuum): 73 min on 32 vCPUs (Intel Xeon).", "r²SCAN+U single point, with its SCF unconverged, 5 runs (230 atoms, spin-polarised, cell with vacuum): from 51 min (4 k-points) to 9.1 h (6 k-points) on 32 vCPUs, summing to 18 h.", "r²SCAN+U single point, out of memory, 3 runs (230 atoms, spin-polarised, cell with vacuum): from 40 s (6 k-points) to 44 s (4 k-points) on 32 vCPUs (Intel Xeon), summing to 2.1 min.", "r²SCAN+U relaxation in a fixed cell, unconverged (230 atoms, 6 k-points, spin-polarised, cell with vacuum, 51 steps): 3.7 h on 32 vCPUs (Intel Xeon).", "HSE06 single point with band energies, 2 runs (46 atoms, 12 k-points, bands at 4 k-points, spin-polarised): 2.5 to 3.0 min each on 32 vCPUs (AMD EPYC).", "PBEsol+U single point, 2 runs (46 atoms, 3 k-points, spin-polarised): 14 to 22 s each on 4 vCPUs (AMD EPYC).", "PBEsol+U search for the lowest filling of the orbitals (46 atoms, 3 k-points, spin-polarised, light settings): 2.6 min on 4 vCPUs (AMD EPYC).", "Together these used 1029 vCPU-hours."]}}